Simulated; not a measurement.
{"formula": "La6CoZnIn2", "space_group": "R-3", "property": "relaxed structure and formation energy", "method": {"name": "r²SCAN", "program": "dft", "known_error": "On magnetic metals in our tests, it missed measured formation enthalpies by 0.08 eV per atom and volumes by 2% on average. Its competing phases and elements may have used any of our builds. Put on one zero, their energies agreed within 0.13 meV per atom in nine of ten, but about one magnetic run in fifty ended in another state."}, "notes": ["A learned potential took the relaxation's first steps, and DFT finished it. No distortion of lower symmetry was looked for, except any that an order of spins or orbitals brings, so the crystal may be unstable against one.", "The hull is built from a list of measured and predicted phases of these elements, in the same method. Most of those were relaxed by a learned potential and then loosely by DFT, which in a few left the potential's cell as it was.", "In our tests the cohesive energies of 22 transition metals missed by 0.4 eV per atom on average, and a compound carries its elements' errors in proportion.", "The states at the Fermi level are averaged over about 0.1 eV.", "Our list of phases has no other structure of this formula, so none was compared.", "r²SCAN puts the magnetic metals Cr, Fe and Co too low in energy beside many of their compounds, so one that has been made can seem unstable, most of all where that element is among its competing phases. In our tests, the formation energies of CoSb, Co₂P, Zr₂Co, HfCo₂, FeGe, FeSi and Cr₃Si lay about 0.1 to 0.2 eV per atom above measured ones, but those of Pt's alloys with Cr or Fe (CrPt₃, FePt, FePt₃ and Fe₃Pt) lay about as far below.", "r²SCAN can give a metal moments that are too large, or that the real one lacks, and can choose the wrong order."], "values": {"formation_energy_eV_per_atom": -0.303, "energy_above_hull_meV_per_atom": 88, "cohesive_energy_eV_per_atom": 3.76, "band_gap_eV": 0.0, "states_at_fermi_level_per_eV_per_atom": 0.6, "unenhanced_sommerfeld_coefficient_mJ_per_K2_per_mol_of_atoms": 1.41, "density_g_per_cm3": 6.77, "volume_Å3_per_atom": 29.13, "magnetic_order": "antiferromagnetic", "kind_of_order_is_decided_in_this_method": true, "net_moment_μB_per_formula_unit": 0.0, "dimensions_of_bonding": 3, "is_polar": false, "nearest_neighbours_Å": {"Co–In": 2.72, "La–Co": 3.02, "La–Zn": 3.15}, "neighbours": {"La": "1 Co at 3.02 Å, 1 Zn at 3.15 Å, 3 In (1 at 3.34, 1 at 3.46 and 1 at 3.64 Å) and 5 La (2 at 3.36, 2 at 3.75 and 1 at 3.77 Å)", "Co": "2 In at 2.72 Å (180° apart) and 6 La at 3.02 Å", "Zn": "6 La at 3.15 Å and 2 In at 3.34 Å", "In": "1 Co at 2.72 Å, 9 La (3 at 3.34, 3 at 3.46 and 3 at 3.64 Å) and 1 Zn at 3.34 Å"}, "lowest_mixture_of_other_formulas": [{"formula": "La8CoIn3", "space_group": "P6_3mc", "share_of_atoms": 0.8, "formation_energy_eV_per_atom": -0.41, "structure_is_by_analogy": true}, {"formula": "LaZn2", "space_group": "Imma", "share_of_atoms": 0.133, "formation_energy_eV_per_atom": -0.4, "structure_is_from": "the Materials Project"}, {"formula": "LaCo2Zn", "space_group": "Pmma", "share_of_atoms": 0.044, "formation_energy_eV_per_atom": -0.177, "structure_is_from": "Alexandria"}, {"formula": "LaCo", "space_group": "P6_3/mmc", "share_of_atoms": 0.022, "formation_energy_eV_per_atom": -0.07, "structure_is_from": "our own calculations"}], "energy_above_that_mixture_meV_per_atom": 88}, "structure": {"cell": {"a": 9.119, "c": 12.135}, "sites": [["La", "18f", 0.0015, 0.3638, 0.7367], ["Co", "3a", 0, 0, 0], ["Zn", "3b", 0, 0, 0.5], ["In", "6c", 0, 0, 0.2244]], "relaxed_in": "r²SCAN", "before_relaxation": {"source": "a calculated one from the Alexandria database", "space_group": "R-3", "cell": {"a": 9.076, "c": 12.106}, "sites": [["La", "18f", 0.0135, 0.3751, 0.737], ["Co", "3a", 0, 0, 0], ["Zn", "3b", 0, 0, 0.5], ["In", "6c", 0, 0, 0.2348]]}}, "notes_on_the_results": {"notes": ["The formation energy is relative to double hcp La, ferromagnetic fcc Co (lower in r²SCAN than its usual form), hcp Zn and tetragonal In."]}, "run_times": {"relaxation_and_ground_state": ["The learned potential PET-OMat, first guess at the structure, which DFT may not use (10 atoms): 11 s on 4 vCPUs (Intel Xeon).", "r²SCAN single point, 2 runs (10 atoms): 12 s (32 k-points, spin-polarised) and 15 s (175 k-points, light settings) on 4 vCPUs (AMD EPYC).", "r²SCAN single point, 8 runs (spin-polarised): from 11 s (10 atoms, 6×6×6 k-mesh, light settings) to 34 s (20 atoms, 200 k-points) on 16 vCPUs (AMD EPYC), summing to 3.0 min.", "r²SCAN relaxation (10 atoms, 128 k-points, spin-polarised, 6 steps): 24 s on 16 vCPUs (AMD EPYC).", "r²SCAN single point with band energies (20 atoms, 200 k-points, bands at 88 k-points, spin-polarised): 1.7 min on 16 vCPUs (AMD EPYC).", "Together these used 84 vCPU-minutes."]}}